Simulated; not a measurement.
{"film": "amorphous La₂O₃", "gas": "CH₃OH", "bond": "La–O", "reaction": "La–O + CH₃OH → La–OCH₃ + H–O", "method": "Plane-wave PAW DFT in VASP 6.6.1, at Γ, in fixed periodic cells with one molecule and no spin. The learned potential PET-MAD, with D3(BJ), proposed paths from each bond's roomiest sides, chose the bonds that DFT repeats, and chose the optimiser's steps. r²SCAN+rVV10 converged every minimum and saddle on its own forces at 400 eV, and relaxed down both sides of each saddle. Vibrations, and the energies that an outcome or a doubt quotes, are also at those settings. The other energies are single points at those structures, at 600 eV and with harder PAW datasets for most non-metals, in r²SCAN+rVV10, r²SCAN, rev-vdW-DF2 and PBE0-D3(BJ), of which the last three may prefer other structures. The top and the products were also tried as a triplet and with opposed spins, in r²SCAN+rVV10.", "cells": "The film is modelled by 6 periodic cells, with no surface, which were chosen from 9 for a low energy and a wide gap. First the learned potential PET-MAD-S 1.6 quenched them from the melt at a median of about 400 K/ps, with springs to keep hot anions from pairing. r²SCAN, in an earlier build of our DFT code, then aged each by keeping whichever of over 100 local disturbances lowered it, and r²SCAN+rVV10 relaxed it to zero stress. This record uses 3 of them, with their atoms relaxed again in VASP.", "atoms_in_a_cell": {"La": 42, "O": 63}, "check_against_measurements": "These reactions missed our check against the literature, which is thin, and covers only H₂O and H₂ at Si–O, Ge–O, Si–Si and Si–N. With zero-point energies, r²SCAN+rVV10's lowest energies of reaction were 0.5 to 1.6 eV under four measured enthalpies, in silica, a sodium silicate and amorphous silicon, with one sign right. That mean error of 1.1 eV, or 530% of their size, misses both our first mark of 35% and the looser 0.3 eV that replaced it. Looking afterwards, we found each measured value between our lowest and typical ones, so these quickly made cells' most strained bonds are probably weaker than those that such measurements see. Only two of three measured orders were right, as H₂ came out harder to free from silicon than from its nitride. Two barriers met their mark of 25% on average, which says little: H₂'s release from silicon was 36% too high, and SiO₂'s typical barrier for H₂O matched a value that a model only extrapolates from the growth of cracks.", "known_errors": "In 14 such reactions of small molecules, all four functionals put the top too low against CCSD(T), by 0.16 to 0.23 eV on average (12 to 18%). So their agreement doesn't bound the error, and a rate may be 10³ to 10⁴ times too high at 25 °C, though tunnelling would raise the true one. Their energies of reaction were 0.03 to 0.05 eV off (4 to 8%). At 26 bonds in films, none of them a sulphide or selenide, our second DFT code agreed in r²SCAN+rVV10 to about 0.01 eV (1 to 2%). So did a 2×2×2 mesh, but for In₂O₃ and silicon's Si–Si, where it was 0.05 to 0.08 eV higher (3 to 13%). The search can miss the molecule's lowest pose near a bond, which leaves a barrier too low. The rest is by the learned potential. In a cell twice as wide, tops moved by 0.05 eV on average (3%) and products by 0.08 eV (13%), mostly down. The choice of random bonds leaves a typical value unsure by about 0.2 eV (11% of a top, and 27% of an energy of reaction), and a lowest value depends on these cells' few most strained bonds. The search is less sure in a film with a metal. In three of six such cases, twice the effort found a top or products 0.3 to 0.4 eV lower (about half the lowest values' mean size). It moved medians by up to 0.4 eV (45% of their mean size) for H₂O, and by up to 1.9 eV (160%) for HBr in Al₂O₃, so a large molecule's typical values in a dense film mean little.", "definitions": "The molecule H–Y splits across one of the film's bonds M–X, to give M–Y and X–H. Here M is La, X is O, and Y is the molecule's O. At a metal, Y usually ends among several cations, of which M is only one and needn't be the nearest, so a film's different bonds can give much the same products. Energies over the free gas include the strain of making room in a cell of fixed volume, which a surface would spare, and which can outweigh the bonds' own energies in a dense film or for a large molecule. The molecule reacts alone, inside the film. A second molecule, a surface, a charge or a radical can lower the barrier greatly. Other reactions, as where H goes to an atom that isn't bonded to M, weren't searched, and may be easier or end lower. These products too may lie lower once they have moved further apart. The top is the path's highest saddle, and the barrier counts from the lowest minimum found before it, which is usually the intact molecule near the bond or bound to M. Its way through the film to that minimum isn't included, and may be the slower step. The potential also proposed other forms of the molecule and of the products near the path's two ends, and the ways between those and the path weren't followed. The energy of reaction is that of the products' lowest form found. Where the film relaxed lower once the gas was taken away, energies count from that. Rates are for one bond, by harmonic transition-state theory, with no tunnelling or back reaction. Only the molecule, M, X and X's own H vibrate, none more softly than 60 cm⁻¹. A prefactor goes with the barrier as given, and so holds the zero-point term. The rate at 1 bar is the rate once there times the chance that a molecule is there, in equilibrium with an ideal gas, and free energies have each gas at 1 bar. The film needn't last at these temperatures.", "search": "The cells have 752 such bonds. The potential searched 24 at random, and 24 more whose tops or products were their cell's lowest in a quicker look at the rest. At the random ones it found the molecule splitting at another bond first at 12, the molecule falling apart once it was put there at 10, a saddle at 1 and products that didn't last at 1. Those counts aren't DFT's.", "summary_eV": {"the lowest top over the free gas": {"note": "Of the 4 bonds studied, the molecule falls apart with no barrier once it's put there at 4. By the potential, the molecule splits at another bond first at 12 of 24 random bonds, so it may have easier ways to react."}, "the barrier at the bond with the lowest top": {"note": "Of the 4 bonds studied, the molecule falls apart with no barrier once it's put there at 4. By the potential, the molecule splits at another bond first at 12 of 24 random bonds, so it may have easier ways to react."}, "the lowest energy of reaction": {"note": "None is given, as at a bond that DFT didn't try or didn't finish the potential puts the products 0.3 eV or more under DFT's lowest."}, "a typical top over the free gas": {"note": "Of the 2 typical bonds studied, the molecule falls apart with no barrier once it's put there at 2."}, "a typical barrier": {"note": "None is given at a metal, where it would mostly measure dragging a bound molecule from another cation to a crowded bond."}, "a typical energy of reaction": {"r²SCAN+rVV10": -0.05, "r²SCAN": 0.48, "rev-vdW-DF2": 0.2, "PBE0-D3(BJ)": -0.03, "note": "It's over 2 bonds. The potential found a path of this reaction's own at only 11 of 24 random bonds. M and X stay bonded at 2 of them."}}, "methods_agree_on": {"the sign of a typical energy of reaction": false, "the order of their energies of reaction": true}, "bonds": [{"cell": 1, "atoms_M_and_X": [19, 95], "chosen_for": "being typical", "outcome": "Once put beside the bond, the molecule falls apart with no barrier. It was let go from a structure that the potential had relaxed with the molecule held together, which is no minimum, and which r²SCAN+rVV10 at 400 eV puts about 1.1 eV over the free gas. The products' lowest form is 0.84 eV under the path's own end. The products' relaxation stopped short of convergence, with a largest force of 0.04 eV/Å. M and X stay bonded in the products.", "over_the_free_gas_and_the_bare_film_eV": {"products": {"r²SCAN+rVV10": -0.28, "r²SCAN": 0.23, "rev-vdW-DF2": -0.05, "PBE0-D3(BJ)": -0.37}}, "r²SCAN+rVV10": {"zero-point_energies_to_add_eV": {"products": 0.1}, "bare_film": {"M's_neighbours_Å": "O 2.35, O 2.40, O 2.41, O 2.44, O 2.50, O 2.50", "X's_neighbours_Å": "La 2.34, La 2.41, La 2.61, La 2.62", "angles_at_X_from_M_degrees": [95, 98, 110], "distances_Å": {"M–X": 2.41}, "Bader_charges": {"M": 2.06, "X": -1.4}, "gap_at_Γ_eV": {"r²SCAN+rVV10": 3.77, "PBE0-D3(BJ)": 5.65}}, "products": {"distances_Å": {"M–X": 2.56, "M–Y": 2.49, "Y–H": 2.94, "X–H": 0.99}, "Bader_charges": {"M": 2.07, "X": -1.36, "Y": -1.29, "H": 0.57}, "Y's_neighbours_Å": "C 1.37, La 2.45, La 2.49, La 2.50", "other_bonds_changed": {"made": {"La–O": 8, "La–O(Y)": 2, "La–C": 1}, "parted": {"La–O": 7}}, "gap_at_Γ_eV": {"r²SCAN+rVV10": 3.79, "PBE0-D3(BJ)": 5.65}}, "atoms_about_M_in_the_products_Å": "La(M) 0.00 0.00 0.00; O 1.49 -1.78 0.46; O 1.26 1.12 1.71; O 1.24 -0.21 -2.10; O(Y) 0.87 2.09 -1.04; O -1.57 -1.82 0.68; O(X) -2.01 1.43 0.70; O -1.63 -0.01 -2.02; H(H) -1.88 2.14 0.02; H -0.27 3.11 0.35; C 0.66 3.18 -0.24; H 1.44 3.25 0.53; La -0.24 1.66 -3.19; La 3.16 1.21 -1.49; La -1.08 2.28 2.86; La -3.35 -0.52 1.88; O -2.00 3.10 -1.69; La -3.60 1.27 -1.51; H 0.60 4.10 -0.84; La -1.82 5.02 -0.23", "rates": {"25 °C": {"free_energy_of_reaction_eV": 0.4}, "400 °C": {"free_energy_of_reaction_eV": 1.18}, "900 °C": {"free_energy_of_reaction_eV": 2.16}}}}, {"cell": 1, "atoms_M_and_X": [24, 86], "chosen_for": "being typical", "no_result": "r²SCAN+rVV10 gave no result here. The molecule split at another bond first."}, {"cell": 2, "atoms_M_and_X": [10, 71], "chosen_for": "being typical", "outcome": "Once put beside the bond, the molecule falls apart with no barrier. It was let go from a structure that the potential had relaxed with the molecule held together, which is no minimum, and which r²SCAN+rVV10 at 400 eV puts about 1.5 eV over the free gas. M and X stay bonded in the products.", "over_the_free_gas_and_the_bare_film_eV": {"products": {"r²SCAN+rVV10": 0.19, "r²SCAN": 0.74, "rev-vdW-DF2": 0.45, "PBE0-D3(BJ)": 0.31}}, "r²SCAN+rVV10": {"zero-point_energies_to_add_eV": {"products": 0.11}, "bare_film": {"M's_neighbours_Å": "O 2.36, O 2.44, O 2.48, O 2.52, O 2.52, O 2.54, O 3.01", "X's_neighbours_Å": "La 2.45, La 2.48, La 2.53, La 2.53", "angles_at_X_from_M_degrees": [93, 98, 103], "distances_Å": {"M–X": 2.48}, "Bader_charges": {"M": 2.07, "X": -1.4}, "gap_at_Γ_eV": {"r²SCAN+rVV10": 3.71, "PBE0-D3(BJ)": 5.51}}, "products": {"distances_Å": {"M–X": 2.69, "M–Y": 2.79, "Y–H": 1.75, "X–H": 0.98}, "Bader_charges": {"M": 2.06, "X": -1.36, "Y": -1.25, "H": 0.58}, "Y's_neighbours_Å": "C 1.38, La 2.45, La 2.50, La 2.79", "other_bonds_changed": {"made": {"La–O": 11, "La–O(Y)": 2, "La–C": 2}, "parted": {"La–O": 9}}, "gap_at_Γ_eV": {"r²SCAN+rVV10": 3.53, "PBE0-D3(BJ)": 5.33}}, "atoms_about_M_in_the_products_Å": "La(M) 0.00 0.00 0.00; O 1.61 1.58 -0.80; O 1.64 -1.62 -0.74; O 0.01 1.77 1.69; H(H) -1.84 -0.51 1.69; O 1.79 -0.44 1.78; O -1.36 1.40 -1.69; O -1.37 -1.81 -1.25; O(X) -1.24 -1.19 2.07; O(Y) -2.67 0.57 0.59; H -1.96 2.31 1.33; C -2.84 1.92 0.80; La 0.34 0.17 3.60; La -3.39 -0.51 -1.55; La -1.83 -3.26 0.64; H -3.00 2.46 -0.15; O -3.77 -1.77 0.64; H -3.78 2.15 1.36; O 0.14 -3.52 3.07; La -4.30 -0.20 2.25; La -2.07 -2.83 4.10", "rates": {"25 °C": {"free_energy_of_reaction_eV": 0.87}, "400 °C": {"free_energy_of_reaction_eV": 1.65}, "900 °C": {"free_energy_of_reaction_eV": 2.64}}}}, {"cell": 2, "atoms_M_and_X": [39, 97], "chosen_for": "low products", "no_result": "r²SCAN+rVV10 gave no result here. The products didn't come to rest."}, {"cell": 3, "atoms_M_and_X": [12, 88], "chosen_for": "a low top", "outcome": "r²SCAN+rVV10's search for the path failed here. The products didn't come to rest. A separate relaxation, from the potential's products, did converge, and only those products are given. M and X stay bonded in the products.", "over_the_free_gas_and_the_bare_film_eV": {"products": {"r²SCAN+rVV10": -1.2, "r²SCAN": -0.71, "rev-vdW-DF2": -0.9, "PBE0-D3(BJ)": -1.26}}, "r²SCAN+rVV10": {"zero-point_energies_to_add_eV": {"products": 0.03}, "bare_film": {"M's_neighbours_Å": "O 2.38, O 2.42, O 2.45, O 2.47, O 2.48, O 2.58", "X's_neighbours_Å": "La 2.36, La 2.45, La 2.48, La 2.63", "angles_at_X_from_M_degrees": [91, 102, 152], "distances_Å": {"M–X": 2.45}, "Bader_charges": {"M": 2.1, "X": -1.38}, "gap_at_Γ_eV": {"r²SCAN+rVV10": 3.56, "PBE0-D3(BJ)": 5.41}}, "products": {"distances_Å": {"M–X": 2.69, "M–Y": 2.6, "Y–H": 1.67, "X–H": 1.0}, "Bader_charges": {"M": 2.12, "X": -1.4, "Y": -1.26, "H": 0.63}, "Y's_neighbours_Å": "C 1.38, La 2.50, La 2.60", "other_bonds_changed": {"made": {"La–O(Y)": 1, "La–C": 1, "La–O": 1}, "parted": {"La–O": 2}}, "gap_at_Γ_eV": {"r²SCAN+rVV10": 3.56, "PBE0-D3(BJ)": 5.43}}, "atoms_about_M_in_the_products_Å": "La(M) 0.00 0.00 0.00; O -1.12 -1.17 -1.76; O -1.59 1.77 -0.48; O 0.32 -2.36 0.53; O 1.48 0.69 -1.87; O -1.88 -0.53 1.67; H(H) 1.53 1.15 1.73; O(Y) 2.32 -0.21 1.16; O(X) 0.75 1.75 1.91; H 1.57 -1.31 2.77; C 2.51 -0.96 2.30; La -0.62 3.65 0.70; O -1.98 2.48 2.31; La -0.86 1.04 3.70; H 3.09 -1.90 2.11; H 3.05 -0.39 3.10; O 4.10 -1.55 -0.66; La 4.75 0.26 0.84; O 1.19 4.70 2.09; La 2.45 3.13 3.49; O 4.25 1.95 2.48", "rates": {"25 °C": {"free_energy_of_reaction_eV": -0.63}, "400 °C": {"free_energy_of_reaction_eV": 0.06}, "900 °C": {"free_energy_of_reaction_eV": 0.94}}}}, {"cell": 3, "atoms_M_and_X": [23, 88], "chosen_for": "a low top", "outcome": "Once put beside the bond, the molecule falls apart with no barrier. It was let go from a structure that the potential had relaxed with the molecule held together, which is no minimum, and which r²SCAN+rVV10 at 400 eV puts about 0.3 eV under the free gas. The products' lowest form is 0.07 eV under the path's own end. M and X stay bonded in the products.", "over_the_free_gas_and_the_bare_film_eV": {"products": {"r²SCAN+rVV10": -1.03, "r²SCAN": -0.53, "rev-vdW-DF2": -0.73, "PBE0-D3(BJ)": -1.05}}, "r²SCAN+rVV10": {"zero-point_energies_to_add_eV": {"products": 0.02}, "bare_film": {"M's_neighbours_Å": "O 2.34, O 2.36, O 2.39, O 2.51, O 2.59, O 2.61", "X's_neighbours_Å": "La 2.36, La 2.45, La 2.48, La 2.63", "angles_at_X_from_M_degrees": [98, 102, 103], "distances_Å": {"M–X": 2.36}, "Bader_charges": {"M": 2.07, "X": -1.38}, "gap_at_Γ_eV": {"r²SCAN+rVV10": 3.56, "PBE0-D3(BJ)": 5.41}}, "products": {"distances_Å": {"M–X": 2.6, "M–Y": 2.79, "Y–H": 2.88, "X–H": 0.97}, "Bader_charges": {"M": 2.11, "X": -1.36, "Y": -1.26, "H": 0.58}, "Y's_neighbours_Å": "C 1.37, La 2.56, La 2.61, La 2.79", "other_bonds_changed": {"made": {"La–O": 2, "La–O(Y)": 2}, "parted": {"La–O": 2}}, "gap_at_Γ_eV": {"r²SCAN+rVV10": 3.56, "PBE0-D3(BJ)": 5.43}}, "atoms_about_M_in_the_products_Å": "La(M) 0.00 0.00 0.00; O -0.13 -2.13 0.88; O -1.24 1.44 -1.31; O -1.07 1.60 1.51; O 2.10 0.44 1.38; O(X) 1.58 0.78 -1.91; O(Y) 1.86 -1.95 -0.72; O -1.21 -1.56 -1.98; H(H) 2.52 0.54 -2.01; La 2.11 -2.07 1.87; La 0.62 -0.99 -3.60; La -0.02 -3.68 -0.99; C 3.08 -1.91 -1.35; La 3.15 2.26 -0.05; La 0.04 2.68 -2.91; H 3.79 -1.25 -0.80; H 3.02 -1.50 -2.39; O 1.82 3.73 -1.50; O 1.03 -3.33 -3.15; H 3.55 -2.91 -1.48; O 4.86 0.91 -1.14", "rates": {"25 °C": {"free_energy_of_reaction_eV": -0.46}, "400 °C": {"free_energy_of_reaction_eV": 0.23}, "900 °C": {"free_energy_of_reaction_eV": 1.09}}}}, {"cell": 3, "atoms_M_and_X": [31, 47], "chosen_for": "a low top", "outcome": "Once put beside the bond, the molecule falls apart with no barrier. It was let go from a structure that the potential had relaxed with the molecule held together, which is no minimum, and which r²SCAN+rVV10 at 400 eV puts about 0.4 eV under the free gas. M and X stay bonded in the products.", "over_the_free_gas_and_the_bare_film_eV": {"products": {"r²SCAN+rVV10": -0.83, "r²SCAN": -0.34, "rev-vdW-DF2": -0.56, "PBE0-D3(BJ)": -0.87}}, "r²SCAN+rVV10": {"zero-point_energies_to_add_eV": {"products": 0.04}, "bare_film": {"M's_neighbours_Å": "O 2.28, O 2.33, O 2.37, O 2.41, O 2.64", "X's_neighbours_Å": "La 2.37, La 2.42, La 2.44, La 2.52", "angles_at_X_from_M_degrees": [103, 112, 139], "distances_Å": {"M–X": 2.37}, "Bader_charges": {"M": 2.06, "X": -1.4}, "gap_at_Γ_eV": {"r²SCAN+rVV10": 3.56, "PBE0-D3(BJ)": 5.41}}, "products": {"distances_Å": {"M–X": 2.55, "M–Y": 2.71, "Y–H": 1.56, "X–H": 1.02}, "Bader_charges": {"M": 2.06, "X": -1.4, "Y": -1.25, "H": 0.61}, "Y's_neighbours_Å": "C 1.40, La 2.54, La 2.71", "other_bonds_changed": {"made": {"La–O(Y)": 1, "La–O": 1}, "parted": {"La–O": 2}}, "gap_at_Γ_eV": {"r²SCAN+rVV10": 3.71, "PBE0-D3(BJ)": 5.57}}, "atoms_about_M_in_the_products_Å": "La(M) 0.00 0.00 0.00; O -0.76 1.40 1.61; O -0.43 1.64 -1.58; O 1.49 -0.69 1.71; H(H) -1.20 -2.08 -0.44; O(X) -1.09 -1.82 -1.42; O 2.17 -0.74 -1.20; O(Y) -1.31 -2.09 1.11; H -2.71 -0.57 0.73; C -2.40 -1.30 1.51; H -2.17 -0.67 2.39; La 0.22 -2.31 3.13; La 1.03 -3.05 -2.36; La -1.74 -1.00 -3.67; H -3.30 -1.91 1.72; La -2.77 -3.79 -1.44", "rates": {"25 °C": {"free_energy_of_reaction_eV": -0.24}, "400 °C": {"free_energy_of_reaction_eV": 0.47}, "900 °C": {"free_energy_of_reaction_eV": 1.37}}}}, {"cell": 3, "atoms_M_and_X": [31, 66], "chosen_for": "a low top and low products", "no_result": "r²SCAN+rVV10 gave no result here. The products didn't come to rest."}], "run_times": ["r²SCAN+rVV10 relaxation of the film alone, in VASP, 3 runs (105 atoms): 700 to 2,039 s each on 16 vCPUs (AMD EPYC).", "a search for the reaction's paths with the learned potential PET-MAD and D3(BJ), 3 runs (111 atoms): 5,191 to 7,166 s each on 8 vCPUs (AMD EPYC, Intel Xeon).", "r²SCAN+rVV10 search for the saddle and its two sides, in VASP, with the learned potential PET-MAD choosing the steps, 7 runs (111 atoms): 1,817 to 13,594 s each on 16 vCPUs (AMD EPYC, Intel Xeon).", "r²SCAN+rVV10 relaxation of the products, in VASP, with the learned potential PET-MAD choosing the steps, 9 runs (111 atoms): 1,205 to 14,162 s each on 16 vCPUs (AMD EPYC, Intel Xeon).", "single points in r²SCAN+rVV10, then rev-vdW-DF2, then r²SCAN, then PBE0-D3(BJ), in VASP, 9 runs (6 to 111 atoms): 226 to 13,747 s each on 16 vCPUs (AMD EPYC, Intel Xeon).", "r²SCAN+rVV10 vibrations of the reacting atoms, by finite differences, in VASP, 10 runs (105 to 111 atoms): 1,982 to 8,068 s each on 16 vCPUs (AMD EPYC, Intel Xeon).", "r²SCAN+rVV10 single points with no spin, opposed spins and as a triplet, in VASP, 5 runs (111 atoms): 2,332 to 4,048 s each on 16 vCPUs (AMD EPYC, Intel Xeon).", "r²SCAN+rVV10 relaxation of the film once the gas is taken out, in VASP, with the learned potential PET-MAD choosing the steps, 6 runs (105 atoms): 1,152 to 31,684 s each on 16 vCPUs (AMD EPYC, Intel Xeon).", "r²SCAN+rVV10 relaxation and vibrations of the free gas, in VASP (6 atoms): 964 s on 16 vCPUs (AMD EPYC)."]}